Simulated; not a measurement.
{"formula": "Ce2SbO2", "space_group": "I4/mmm", "property": "magnetic ground state among collinear orders", "method": {"name": "r²SCAN", "program": "dft", "known_error": "On compounds of Ce, Yb and the actinides in our tests, it told rightly whether a magnet has a net moment or is an antiferromagnet in 29 of 41, and gave moments to 30 of 43 that have no magnetic order."}, "notes": ["The moments are spins alone, and a site's is that within a sphere whose radius is about 0.4 of its atom's shortest bond.", "The values with spin–orbit coupling rest on a further run, with no atom moved and the spins started along c. All the others leave it out. A small change in Ce's spin doesn't show that the coupling matters little.", "The polarisation is averaged over about 0.1 eV.", "r²SCAN leaves the 4f electron of trivalent Ce at the Fermi level, which can make an insulator a metal. A partly filled 4f shell has several states in r²SCAN, and a calculation can end in one that is up to 0.1 eV per atom above the lowest.", "Without a U, r²SCAN can turn an insulating oxide or halide with moments into a metal.", "r²SCAN can give a metal moments that are too large, or that the real one lacks, and can choose the wrong order.", "The moment on Ce is the spin alone, without the orbital moment, which opposes the spin and is usually larger."], "caution": "Some of these results are doubtful; see the notes after them.", "structure": {"cell": {"a": 3.99, "c": 13.073}, "sites": [["Ce", "4e", 0, 0, 0.3431], ["Sb", "2a", 0, 0, 0], ["O", "4d", 0, 0.5, 0.25]], "relaxed_in": "r²SCAN", "starting_structure": "a calculated one from the Materials Project"}, "values": {"magnetic_order": "ferromagnetic", "kind_of_order_is_decided_in_this_method": false, "net_moment_μB_per_formula_unit": 1.56, "magnetisation_T": 0.17, "site_moments_μB": {"Ce": 0.7}, "spin_polarisation_at_fermi_level_percent": 78, "with_spin_orbit": {"sizes_of_spin_moments_μB": {"Ce": 0.67}, "net_spin_moment_μB_per_formula_unit": 1.39}, "without_it_on_the_same_k_points": {"sizes_of_spin_moments_μB": {"Ce": 0.69}, "net_spin_moment_μB_per_formula_unit": 1.44}, "list_of_orders": [{"order": "spins opposed in half of the Ce–Ce pairs at 3.72 Å, none at 4.03 Å and all at 5.64 Å", "energy_meV_per_magnetic_atom": -6.3}, {"order": "parallel spins", "energy_meV_per_magnetic_atom": 0}, {"order": "spins opposed in half of the Ce–Ce pairs at 3.72 Å, all at 4.03 Å and half at 5.64 Å", "energy_meV_per_magnetic_atom": 2.6}, {"order": "spins opposed in all of the Ce–Ce pairs at 3.72 Å, none at 4.03 Å and none at 5.64 Å", "energy_meV_per_magnetic_atom": 3.0}]}, "ground_state": {"method": "r²SCAN", "program": "dft", "energy_above_hull_meV_per_atom": 0}, "notes_on_the_results": {"notes": ["By their coarse meshes of k-points, the list's energies can be several meV off.", "The magnetic order is undecided, since an order that lay near or below parallel spins in rougher runs has no final run on this structure. The values are for the lowest that has one.", "This is the lowest state found from 14 collinear starts. The list's distances and energies, per Ce, are from rougher runs with fewer k-points, on the structure to which parallel spins first relaxed. With the two compared states relaxed and with the full k-points, the best other state lies 6.8 meV per Ce higher. The list leaves out further states, from +3.4 up.", "Parallel spins gain 15.1 meV per Ce on leaving the crystal's symmetry, under which the electrons share a degenerate level's orbitals equally. That comes from filling some of those orbitals rather than others, together with the distortion, and mostly from the filling if the atoms hardly move.", "Spin–orbit coupling, which the search of orders leaves out, splits an f shell's levels by itself, so the real crystal may gain nothing by distorting.", "A distortion to a lower symmetry strains the crystal by up to 1.5% and shifts atoms by up to 0.03 Å, which is averaged out in the structure that is given. Before that averaging, Ce has 4 O (1 at 2.31, 1 at 2.34 and 2 at 2.35 Å).", "Another order, which lay 2.6 meV per Ce above parallel spins in the rougher runs, has no final run on this state's structure. So their lead may be smaller."]}}